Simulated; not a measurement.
{"material": "amorphous SiO₂/largely crystalline HfO₂ with an oxide layer of 50% Li and 50% Sn, at 3.6×10¹⁴ cations/cm²", "family": "thinner and thicker dipole layers between amorphous silica and largely crystalline hafnia", "design": {"dopant": "Sn", "codopant": "Li", "share": 50, "cations": 4}, "added_cations_1e14_per_cm2": {"Li": 1.81, "Sn": 1.81}, "method": "Learned potentials made this structure. NEP89 quenched the two films, and PET-MAD relaxed them, and then, with every mass set to 25 u, melted the middle of the stack at 5000 K, held it at 3200 K for 4.5 ps, cooled it to 1400 K in 9 ps and then to 100 K, and relaxed it. r²SCAN at 500 eV (PAW, Γ point, dipole correction) then relaxed it for up to 12 steps, towards 0.12 eV/Å. Atoms tagged 0 stayed where the potentials put them, and those tagged 2 moved as one body. The undoped stacks' and crystalline oxides' values were calculated beforehand in the DFT code, with the same PAW files. A threshold shift is the vacuum step of a blank, which is the same stack with a layer of HfO₂, less this stack's. The blank's layer has as many cations as this one. What HSE06 adds to the blank is taken from a blank with eight. No cell was tested for whether bonds still join the silica to the hafnia.", "check_against_measurements": "At this dose the method failed its check. With La, Al and Y, mean shifts from the blank were 0.165 V off, where predicting no shift gives 0.166, though the three came out in the measured order. From the stack with no layer, which wasn't the check's zero, they were 0.05 V off. The measured values were interpolated or scaled from other doses, and the other elements and quantities are unchecked at this one. No measured shift was compared for Li. No measured shift was compared for Sn.", "limits": "There is no silicon channel, gate metal or fixed charge, and the layer was put at the interface by hand. The potentials have no explicit long-range electrostatics. PET-MAD's energies favour large dipoles more than r²SCAN's do, so it probably exaggerates differences between layers. The slab's free faces can set its gap. The melt's height is fixed by an assumed volume for each oxide, which the added thickness mostly repeats.", "note": "This is one small glass. Its step scatters from glass to glass by 0.6 to 1.2 V, depending on the layer, so only the mean of many is a prediction. A state's shares are as the DFT code divides it among the atoms, and another division would give other shares.", "zero_of_the_shifts": "The blank only adds HfO₂ to HfO₂, which should shift nothing, yet its vacuum step lies 0.21 ± 0.05 V from that of the stack with no layer, for an unknown cause. So the zero of these shifts is unsure by about that much, and those from the blank were mostly more negative than the measured ones.", "threshold_shift_of_all_cells_V": {"mean": -0.306, "standard_error": 0.077, "cells": 124, "mean_from_the_stack_with_no_layer": -0.094}, "r2SCAN": {"vacuum_step_hafnia_less_silica_eV": -0.534, "slab_gap_eV": 3.622, "highest_filled_state_shares": {"O": 0.96, "Si": 0.01, "Hf": 0.03, "Li": 0.0, "Sn": 0.0}, "lowest_empty_state_shares": {"O": 0.58, "Si": 0.04, "Hf": 0.09, "Li": 0.0, "Sn": 0.29}, "threshold_shift_V": -1.308, "largest_force_left_eV_per_angstrom": 0.358, "dopants": {"Li": {"effective_coordination_number": 3.83, "oxygen_bond_angstrom": 2.08, "share_of_its_oxygens_on_Si": 1.0, "share_of_its_oxygens_on_Hf": 0.22}, "Sn": {"effective_coordination_number": 4.25, "oxygen_bond_angstrom": 1.978, "share_of_its_oxygens_on_Si": 0.44, "share_of_its_oxygens_on_Hf": 0.56}}, "Si_O_Si_bridges": 40, "oxygens_on_one_Si": 16, "O_O_bonds": 0}, "structure_from_the_learned_potentials": {"cell_angstrom": [10.5, 10.5, 28.0], "elements": "O Si O Si O O O Si Si Si Si O O O O O O O Si O O O O O O O O Si Si O O O Si Si Si Si O O O O O Si O Si Si O O Si O O O Si Si Si O O Si O O O O O O O O O O Si Si O O Si O O O Hf Hf O O O O Hf Hf O O Hf O O O Hf Hf O Hf O O O O O O Hf Hf Hf O Hf Hf O O O O O O O O O Hf Hf Hf O O O O Hf Hf O O O Hf O O Hf O Hf Hf O Hf O O O O Hf O O O O O Li O Sn Sn O O O Li", "tags": "000111001000100001110011001000101100001100001110000111111100111110111110122111221122221221111121112222111211111111122221222222111121212122122222111111111", "positions_angstrom": [[5.39, 8.342, 6.089], [2.246, 3.444, 6.173], [2.34, 6.485, 8.157], [2.516, 8.074, 17.656], [9.114, 5.211, 11.003], [3.605, 8.93, 12.554], [1.194, 2.421, 5.455], [0.856, 8.887, 6.672], [7.844, 4.384, 10.342], [4.861, 2.137, 6.788], [2.404, 6.354, 6.528], [0.125, 1.775, 7.78], [9.556, 9.855, 10.76], [1.341, 10.381, 6.234], [5.27, 7.155, 8.405], [6.27, 3.005, 6.8], [5.158, 4.375, 8.648], [1.08, 9.36, 12.251], [10.054, 9.896, 12.314], [5.076, 4.08, 13.022], [3.773, 2.955, 5.88], [7.704, 4.504, 8.683], [8.698, 5.049, 16.103], [1.573, 2.068, 10.134], [3.962, 6.274, 6.159], [1.108, 8.76, 8.269], [2.426, 7.83, 10.498], [6.443, 4.4, 7.652], [5.823, 9.786, 6.703], [7.312, 9.922, 6.114], [7.22, 0.352, 10.441], [1.628, 7.661, 5.933], [5.897, 5.376, 12.557], [6.911, 1.723, 11.235], [0.986, 2.712, 8.76], [5.941, 8.342, 9.26], [6.418, 5.698, 6.66], [5.719, 9.681, 8.332], [9.176, 8.745, 13.088], [3.156, 9.538, 17.881], [4.353, 1.982, 8.339], [0.433, 1.247, 6.277], [5.031, 0.62, 6.229], [8.786, 10.09, 6.667], [2.217, 8.269, 12.098], [5.326, 8.573, 10.714], [1.242, 7.823, 18.675], [1.553, 7.498, 9.171], [9.752, 8.802, 6.404], [9.444, 0.815, 5.815], [1.853, 4.984, 5.838], [2.163, 3.156, 11.207], [0.125, 5.125, 10.43], [5.014, 8.199, 12.254], [3.59, 4.308, 17.954], [2.463, 2.47, 12.593], [10.018, 5.161, 15.196], [5.534, 2.336, 10.606], [0.121, 3.906, 9.408], [8.699, 10.322, 8.282], [7.569, 8.359, 9.548], [6.593, 5.058, 11.104], [6.858, 1.481, 12.815], [0.353, 6.589, 9.796], [10.065, 0.787, 13.146], [2.088, 3.343, 7.772], [1.317, 4.589, 11.436], [8.278, 9.84, 9.764], [4.63, 3.09, 9.509], [8.032, 2.839, 10.788], [10.105, 6.602, 14.437], [5.295, 6.881, 6.803], [8.855, 8.024, 18.489], [7.759, 0.484, 22.54], [7.431, 9.234, 20.727], [6.563, 1.184, 14.794], [4.954, 5.617, 18.423], [3.758, 7.194, 18.21], [10.2, 0.489, 22.49], [4.903, 9.24, 20.531], [2.048, 6.889, 12.936], [10.344, 9.204, 18.35], [1.069, 3.984, 21.016], [2.508, 3.983, 22.542], [4.95, 7.488, 22.489], [8.905, 5.734, 22.116], [3.032, 1.882, 17.397], [7.759, 3.984, 22.545], [2.182, 2.234, 20.728], [10.071, 2.28, 18.457], [5.971, 7.314, 15.125], [8.291, 2.017, 17.773], [7.41, 3.611, 17.031], [8.221, 0.086, 15.111], [2.509, 0.483, 22.542], [10.132, 3.843, 14.217], [0.897, 5.188, 16.117], [5.805, 2.324, 16.554], [7.431, 2.235, 20.729], [3.654, 5.733, 22.117], [3.655, 9.232, 22.116], [6.319, 3.985, 21.017], [2.791, 4.066, 15.081], [8.006, 6.456, 17.736], [5.075, 9.103, 18.259], [2.181, 9.234, 20.728], [7.853, 2.704, 15.098], [6.275, 7.356, 18.854], [7.896, 7.551, 15.904], [0.932, 3.739, 18.74], [8.428, 4.68, 18.461], [6.007, 3.819, 18.816], [6.916, 5.99, 13.629], [6.239, 5.65, 16.835], [4.742, 2.196, 18.269], [1.068, 0.484, 21.017], [8.905, 2.234, 22.118], [10.2, 3.989, 22.486], [10.154, 2.241, 20.532], [0.476, 0.555, 18.876], [7.76, 7.484, 22.542], [1.069, 7.484, 21.014], [8.904, 9.234, 22.116], [2.509, 7.482, 22.54], [10.153, 9.243, 20.53], [10.153, 5.743, 20.531], [1.998, 3.519, 17.011], [5.992, 8.53, 13.475], [5.709, 0.456, 18.777], [9.682, 1.974, 14.749], [2.181, 5.732, 20.728], [2.297, 6.242, 14.864], [6.319, 7.484, 21.016], [0.275, 2.28, 16.448], [6.318, 0.483, 21.016], [4.592, 1.2, 14.405], [7.432, 5.733, 20.73], [10.2, 7.489, 22.487], [2.104, 7.692, 16.157], [3.654, 2.233, 22.118], [4.904, 2.24, 20.534], [4.949, 3.988, 22.489], [4.95, 0.486, 22.488], [4.903, 5.743, 20.532], [5.575, 8.824, 16.395], [8.738, 6.604, 12.99], [4.217, 6.43, 14.996], [3.836, 2.881, 13.938], [9.184, 8.748, 15.066], [10.414, 9.431, 16.394], [4.785, 6.547, 12.149], [3.45, 3.78, 10.409], [3.11, 5.831, 11.438]]}, "structure_after_r2SCAN": {"cell_angstrom": [10.5, 10.5, 28.0], "elements": "O Si O Si O O O Si Si Si Si O O O O O O O Si O O O O O O O O Si Si O O O Si Si Si Si O O O O O Si O Si Si O O Si O O O Si Si Si O O Si O O O O O O O O O O Si Si O O Si O O O Hf Hf O O O O Hf Hf O O Hf O O O Hf Hf O Hf O O O O O O Hf Hf Hf O Hf Hf O O O O O O O O O Hf Hf Hf O O O O Hf Hf O O O Hf O O Hf O Hf Hf O Hf O O O O Hf O O O O O Li O Sn Sn O O O Li", "tags": "000111001000100001110011001000101100001100001110000111111100111110111110122111221122221221111121112222111211111111122221222222111121212122122222111111111", "positions_angstrom": [[5.39, 8.342, 6.089], [2.246, 3.444, 6.173], [2.34, 6.485, 8.157], [2.331, 8.111, 17.287], [9.102, 5.198, 10.989], [3.593, 8.855, 12.578], [1.194, 2.421, 5.455], [0.856, 8.887, 6.672], [7.844, 4.339, 10.336], [4.861, 2.137, 6.788], [2.404, 6.354, 6.528], [0.125, 1.775, 7.78], [9.662, 9.766, 10.592], [1.341, 10.381, 6.234], [5.27, 7.155, 8.405], [6.27, 3.005, 6.8], [5.158, 4.375, 8.648], [1.066, 9.314, 12.278], [10.043, 9.855, 12.17], [4.977, 4.047, 12.979], [3.773, 2.955, 5.88], [7.704, 4.504, 8.683], [8.581, 4.977, 15.9], [1.572, 2.037, 10.114], [3.962, 6.274, 6.159], [1.108, 8.76, 8.269], [2.452, 7.909, 10.441], [6.443, 4.4, 7.652], [5.823, 9.786, 6.703], [7.312, 9.922, 6.114], [7.269, 0.307, 10.414], [1.628, 7.661, 5.933], [5.832, 5.313, 12.505], [6.91, 1.665, 11.2], [0.986, 2.712, 8.76], [5.941, 8.342, 9.26], [6.418, 5.698, 6.66], [5.719, 9.681, 8.332], [9.077, 8.728, 12.845], [3.022, 9.56, 17.432], [4.353, 1.982, 8.339], [0.433, 1.247, 6.277], [5.031, 0.62, 6.229], [8.786, 10.09, 6.667], [2.21, 8.25, 12.048], [5.288, 8.604, 10.68], [1.087, 7.894, 18.33], [1.553, 7.498, 9.171], [9.752, 8.802, 6.404], [9.444, 0.815, 5.815], [1.853, 4.984, 5.838], [2.169, 3.092, 11.214], [0.135, 5.096, 10.462], [4.996, 8.161, 12.196], [3.383, 4.26, 17.68], [2.502, 2.398, 12.578], [9.822, 5.113, 14.881], [5.556, 2.311, 10.563], [0.121, 3.906, 9.408], [8.699, 10.322, 8.282], [7.565, 8.32, 9.533], [6.573, 4.994, 11.078], [6.789, 1.328, 12.745], [0.396, 6.567, 9.847], [9.997, 0.798, 12.885], [2.088, 3.343, 7.772], [1.312, 4.519, 11.456], [8.302, 9.789, 9.734], [4.634, 3.084, 9.505], [8.039, 2.8, 10.796], [9.823, 6.569, 14.142], [5.295, 6.881, 6.803], [8.827, 7.819, 18.28], [7.537, 0.499, 22.167], [7.209, 9.249, 20.354], [6.424, 0.9, 14.7], [4.738, 5.617, 18.067], [3.591, 7.227, 17.827], [9.978, 0.504, 22.116], [4.68, 9.256, 20.157], [2.011, 6.805, 12.768], [10.133, 9.232, 18.007], [0.847, 3.999, 20.642], [2.286, 3.998, 22.169], [4.727, 7.504, 22.116], [8.683, 5.749, 21.742], [2.815, 1.839, 17.032], [7.537, 3.999, 22.171], [1.96, 2.249, 20.355], [9.677, 2.412, 18.143], [5.96, 7.319, 15.015], [7.977, 1.834, 17.355], [7.183, 3.515, 16.664], [8.202, -0.032, 14.877], [2.287, 0.498, 22.168], [9.855, 3.805, 13.899], [0.75, 5.13, 15.722], [5.482, 2.367, 16.171], [7.209, 2.251, 20.355], [3.432, 5.749, 21.744], [3.432, 9.248, 21.742], [6.097, 4.001, 20.644], [2.779, 4.024, 14.91], [7.959, 6.255, 17.625], [4.916, 9.142, 17.893], [1.959, 9.249, 20.354], [7.618, 2.571, 14.836], [6.101, 7.361, 18.487], [7.825, 7.494, 15.852], [0.73, 3.743, 18.428], [8.408, 4.296, 18.188], [5.822, 3.831, 18.471], [6.851, 5.961, 13.554], [6.177, 5.584, 16.608], [4.48, 2.23, 17.948], [0.846, 0.499, 20.643], [8.683, 2.25, 21.744], [9.978, 4.005, 22.113], [9.932, 2.256, 20.158], [0.152, 0.614, 18.509], [7.538, 7.499, 22.168], [0.847, 7.5, 20.64], [8.682, 9.249, 21.743], [2.287, 7.498, 22.167], [9.931, 9.258, 20.157], [9.93, 5.758, 20.157], [1.755, 3.461, 16.73], [6.045, 8.501, 13.347], [5.49, 0.494, 18.421], [9.465, 1.911, 14.48], [1.959, 5.748, 20.354], [2.302, 6.133, 14.646], [6.096, 7.499, 20.643], [0.016, 2.321, 16.165], [6.096, 0.499, 20.642], [4.494, 0.925, 14.147], [7.21, 5.748, 20.356], [9.978, 7.504, 22.113], [1.923, 7.629, 15.816], [3.432, 2.248, 21.744], [4.682, 2.255, 20.16], [4.727, 4.003, 22.115], [4.728, 0.501, 22.115], [4.68, 5.758, 20.159], [5.597, 9.057, 16.048], [8.589, 6.584, 12.65], [4.194, 6.444, 14.941], [3.885, 2.723, 13.966], [9.104, 8.575, 14.813], [10.349, 9.336, 16.073], [4.762, 6.51, 12.054], [3.44, 3.752, 10.398], [3.121, 5.728, 11.353]]}, "run_times": ["melt and quench of 2 cells with the learned potential PET-MAD, 64 runs (153 atoms): 2,410 to 6,810 s each on 4 vCPUs (AMD EPYC, Intel Xeon).", "r²SCAN relaxation, 128 runs (153 atoms): 100 to 807 s each on 16 vCPUs (AMD EPYC, Intel Xeon).", "HSE06 single point, 4 runs (153 atoms): 536 to 932 s each on 16 vCPUs (AMD EPYC, Intel Xeon)."]}